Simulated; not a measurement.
{"formula": "Ca5YAg6", "space_group": "Cmmm", "property": "electric field gradients and quadrupole couplings", "method": {"name": "r²SCAN", "program": "dft", "known_error": "In our tests on 74 crystals, 83 quadrupole couplings of various elements lay typically 10% from the measured ones, and within 25% four times in five, though small ones can be far off."}, "notes": ["The gradients are for atoms at rest. Vzz is the tensor's principal value of largest size. A coupling is the size of eQVzz/h, for the isotope's tabulated quadrupole moment Q (Stone, IAEA, INDC(NDS)-0833, 2021). A site's number counts its element's sites in the structure's order."], "values": {"sites": {"Ca1": {"Vzz_1e21_V_per_m2": -0.99, "asymmetry": 0.35, "Vzz_axis": "along c", "isotope": "43Ca", "quadrupole_coupling_size_MHz": 0.98, "highest_NQR_line_MHz": 0.207}, "Ca2": {"Vzz_1e21_V_per_m2": -0.22, "asymmetry": 0.78, "Vzz_axis": "along a", "isotope": "43Ca", "quadrupole_coupling_size_MHz": 0.221, "highest_NQR_line_MHz": 0.044}, "Ca3": {"Vzz_1e21_V_per_m2": 0.42, "asymmetry": 0.63, "Vzz_axis": "along c", "isotope": "43Ca", "quadrupole_coupling_size_MHz": 0.415, "highest_NQR_line_MHz": 0.085}, "Y": {"Vzz_1e21_V_per_m2": null}, "Ag1": {"Vzz_1e21_V_per_m2": null}, "Ag2": {"Vzz_1e21_V_per_m2": null}}}, "structure": {"cell": {"a": 5.198, "b": 15.642, "c": 7.301}, "sites": [["Ca", "2a", 0, 0, 0], ["Ca", "4i", 0, 0.3343, 0], ["Ca", "4j", 0, 0.3315, 0.5], ["Y", "2d", 0, 0, 0.5], ["Ag", "4l", 0, 0.5, 0.2683], ["Ag", "8n", 0, 0.1613, 0.2534]], "relaxed_in": "r²SCAN", "starting_structure": "a calculated one from the Alexandria database"}, "ground_state": {"method": "r²SCAN", "program": "dft", "energy_above_hull_meV_per_atom": 27, "magnetic_order": "none"}, "notes_on_the_results": {"notes": ["In 10²¹ V/m², Vzz comes out as +0.82 (asymmetry 0.10) at Y, −1.48 (asymmetry 0.37) at Ag1 and −1.25 (asymmetry 0.09) at Ag2. That isn't given as a value, since it changes much with the k-points.", "At Ca1, a coarser mesh of k-points changes the gradient by 8%.", "At Ca2, a coarser mesh of k-points changes the gradient by 14%.", "At Ca3, a coarser mesh of k-points changes the gradient by 13%."]}, "run_times": {"this_property": ["r²SCAN single point with electric field gradients, 2 runs (12 atoms): 10 s (320 k-points) and 23 s (576 k-points) on 16 vCPUs (AMD EPYC)."]}}